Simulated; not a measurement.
{"formula": "Mg2HfZr9", "space_group": "P4/mmm", "property": "Bader charges", "method": {"name": "r²SCAN, with Bader's analysis of the density", "program": "our DFT code", "known_error": "In our tests on over 100 crystals, our DFT code's and VASP's mean charges of an element differed by 0.01 e in the median, and by about 0.3 e at most, in perchlorates, where our DFT code's match a calculation with all the electrons."}, "notes": ["Sites are numbered by element in the order of the structure's list, and are given only where an element's atoms differ by 0.05 e or more.", "A Bader charge is not an oxidation state: in a salt it's usually smaller, and in an alloy it also counts how the atoms share the space.", "Our own script averages the atoms' charges, and gives any maximum of the density on a bond between two like atoms of a non-metal or metalloid to those atoms.", "Electrons between the atoms, as in an electride, count as an atom's unless the density has a maximum there.", "The values leave out spin–orbit coupling."], "structure": {"cell": {"a": 4.508, "c": 13.435}, "sites": [["Mg", "2g", 0, 0, 0.3343], ["Hf", "1a", 0, 0, 0], ["Zr", "1c", 0.5, 0.5, 0], ["Zr", "2e", 0, 0.5, 0.5], ["Zr", "2h", 0.5, 0.5, 0.3378], ["Zr", "4i", 0, 0.5, 0.1655]], "relaxed_in": "r²SCAN", "starting_structure": "a calculated one from the Alexandria database"}, "values": {"mean_charges_e": {"Mg": 1.41, "Hf": -0.34, "Zr": -0.27}, "charges_of_unlike_sites_e": {"Zr1": 0.38, "Zr2": -0.48, "Zr3": -0.61, "Zr4": -0.17}, "mean_basin_volumes_Å3": {"Mg": 6.9, "Hf": 25.1, "Zr": 26.0}}, "ground_state": {"method": "r²SCAN", "program": "our DFT code", "energy_above_hull_meV_per_atom": 58, "magnetic_order": "none"}, "run_times": {"this_property": ["Our DFT code, r²SCAN single point with Bader charges (12 atoms, 324 k-points): 49 s on 4 vCPUs (AMD EPYC)."]}}